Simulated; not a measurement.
{"material": "amorphous W₅₁Y₂₀P₁₇Al₁₂", "nominal_atomic_percent": {"Al": 12.0, "P": 17.0, "W": 51.0, "Y": 20.0}, "how_its_cells_were_made": "The learned potential PET-MAD-S 1.6 cooled 6 melts of about 100 atoms (starting temperature 2900 to 3300 K) at 32 to 36 K/ps, with its pressure corrected to DFT's, to 45% of their starting temperature, and then to 300 K in a few ps. VASP, in r²SCAN at one k-point, without spin, then relaxed each glass's atoms and volume at 0 K. So fast a quench leaves more disorder than a real glass has, and the composition may really crystallise or unmix.", "caution": "Some of these results are doubtful; see the notes after them.", "cell": "Number 2 of 6. One cell's values scatter about the glass's.", "atoms_in_the_cell": {"Al": 12, "P": 17, "W": 52, "Y": 21}, "structure": {"method": "A learned potential's quench, relaxed in r²SCAN by VASP.", "cubic_cell_side_angstrom": 12.393, "positions_angstrom": {"Al": [[8.59, 2.02, 2.02], [8.58, 11.97, 0.86], [2.82, 11.54, 3.33], [2.14, 6.71, 5.85], [2.67, 1.94, 12.24], [7.36, 6.55, 1.53], [11.03, 0.88, 1.56], [12.37, 12.02, 5.97], [5.81, 11.42, 6.68], [8.96, 4.73, 2.77], [4.94, 9.08, 8.3], [11.6, 7.78, 1.54]], "P": [[2.05, 11.0, 5.52], [3.38, 4.46, 3.19], [11.13, 7.91, 8.58], [10.01, 0.38, 9.68], [1.43, 10.15, 0.57], [2.66, 2.96, 7.04], [1.82, 8.35, 4.02], [7.72, 2.61, 7.64], [11.33, 3.63, 6.78], [11.49, 5.27, 11.02], [8.01, 9.36, 3.26], [8.24, 11.47, 6.25], [4.87, 0.81, 5.08], [10.68, 9.14, 5.06], [2.71, 7.06, 0.5], [0.68, 10.32, 9.44], [5.55, 3.85, 0.02]], "W": [[4.4, 5.86, 4.87], [3.22, 4.52, 0.74], [3.93, 3.73, 10.51], [10.71, 3.5, 0.76], [7.75, 0.17, 8.41], [4.59, 6.66, 2.29], [3.17, 9.04, 2.0], [2.41, 1.05, 5.47], [12.36, 0.26, 8.94], [0.61, 5.66, 0.52], [7.88, 5.91, 5.25], [9.86, 6.07, 0.43], [5.32, 6.51, 9.38], [10.81, 2.75, 3.5], [3.03, 7.24, 8.36], [12.38, 1.54, 11.68], [6.51, 8.75, 10.6], [6.11, 10.91, 12.14], [9.81, 6.1, 9.55], [1.14, 3.86, 11.11], [5.78, 11.29, 9.45], [0.5, 1.13, 3.68], [11.56, 5.3, 2.67], [8.21, 8.88, 5.66], [5.28, 6.17, 12.03], [12.07, 7.09, 4.5], [1.83, 6.29, 2.8], [4.37, 3.32, 5.31], [3.74, 11.49, 0.76], [9.11, 4.58, 7.34], [6.2, 4.53, 6.83], [5.55, 8.79, 1.03], [2.72, 6.06, 10.66], [10.42, 4.95, 5.03], [1.68, 11.89, 11.09], [1.21, 0.18, 1.34], [7.81, 6.59, 11.18], [3.81, 4.79, 8.05], [5.73, 7.14, 6.61], [6.46, 7.58, 3.87], [0.79, 2.98, 1.61], [4.02, 0.29, 10.73], [10.0, 7.22, 6.56], [0.55, 1.95, 7.14], [7.69, 6.9, 8.15], [9.14, 8.69, 10.02], [8.32, 11.15, 10.65], [8.1, 4.11, 0.31], [9.61, 7.41, 3.44], [1.93, 1.99, 9.52], [9.44, 1.55, 11.76], [7.57, 9.67, 8.14]], "Y": [[11.25, 11.04, 11.77], [7.34, 2.03, 4.98], [6.36, 1.37, 12.19], [0.07, 10.19, 3.13], [10.35, 10.53, 7.96], [2.8, 11.53, 8.1], [10.81, 3.03, 9.54], [8.79, 9.04, 0.69], [9.62, 11.61, 3.9], [10.03, 1.29, 6.63], [6.05, 11.32, 2.95], [0.16, 7.96, 10.88], [1.12, 4.01, 4.85], [5.0, 1.76, 8.02], [0.36, 5.55, 8.15], [4.13, 9.18, 5.22], [6.1, 4.18, 2.77], [3.49, 9.22, 10.95], [7.04, 3.96, 9.91], [0.65, 8.98, 6.83], [3.65, 1.79, 2.64]]}}, "density": {"method": "The volume that VASP's r²SCAN gave after the learned potential's quench.", "known_error": "Against 31 measured amorphous metals it was 3% high on average, and its root-mean-square error in a change was 9%.", "g_per_cm3": 10.7}, "resistivity": {"method": "Calculated by the Kubo–Greenwood formula, in r²SCAN without spin, by our plane-wave PAW DFT code, at 500 eV on a shifted 3×3×3 mesh. The formula's delta function is broadened to a half-width of 0.1 eV at 1/e of its height. The conductivity is averaged over the axes. The structure is VASP's relaxed one, with no thermal motion, so the temperature enters only by the Fermi function. Spin–orbit coupling, localisation beyond the cell, and a real sample's impurities, voids and surfaces are left out.", "known_error": "It narrowly missed our bar on 93 measured amorphous metals with under 40% of Mn, Fe and Co. It was about 10% low on average, and the root-mean-square error of the logarithm was 26% (32% among films), against 53% for one constant. By a split made afterwards, the 71 that are based on transition metals give 21% against 28%, with 83% of clearly different pairs in the right order, where our bar is 85%. All ten that measure over 300 µΩ cm came out at 0.4 to 0.7 of that. Only one of the 93 held nitrogen, and none was a boride or phosphide of an early transition metal.", "at_300_k_microohm_cm": 248.0, "at_other_broadenings_microohm_cm": {"0.05 eV": 238.0, "0.2 eV": 232.0, "0.4 eV": 211.0}, "notes_on_the_results": {"cautions": ["The ten checked alloys that were calculated at over 200 µΩ cm came out at 0.5 to 1.4 of their measured values, and mostly too low."]}}, "density_of_states": {"method": "Our sums over the same levels, in r²SCAN without spin, by our plane-wave PAW DFT code, each broadened by exp(−x²/s²) with s = 0.15 eV, and counting both spins.", "known_error": "It wasn't checked against measurements. A measured Sommerfeld coefficient is larger than the bare one, by the electrons' coupling to vibrations and spins.", "at_the_fermi_level_per_ev_and_atom": 0.54}, "notes_on_the_results": {"caution": ["Some or all of this alloy's cells have partly unmixed, into domains about as wide as a cell. So the values can depend on the cell's size, and needn't be a uniform glass's."]}, "run_times": ["r²SCAN ground state and Kubo–Greenwood sums in our DFT code (102 atoms): 252 s on 16 vCPUs (AMD EPYC)."]}